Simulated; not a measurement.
{"material": "amorphous HfSiO₄", "defect": "H in place of O", "method": "These results are calculated by density functional theory, in the hybrid HSE06 unless a key names another functional. The film is modelled by 6 periodic cells, with no surface, which were chosen from 8 for a low energy, a wide gap and few dangling bonds. First the learned potential PET-MAD-S 1.6 quenched them from the melt at about 70 K/ps, with springs to keep hot anions from pairing. r²SCAN then aged each by keeping whichever of over 100 local disturbances lowered it, and r²SCAN+rVV10 relaxed it to zero stress. Plain r²SCAN then relaxed its atoms once more. Each site is a random O atom of a cell. The film only relaxes about the defect, and isn't melted or annealed with it, so an impurity that was there during growth may be bonded otherwise. Our plane-wave PAW DFT code relaxed each charge at fixed volume and spin, first in r²SCAN (500 eV) from distorted starts and from the neighbouring charges' structures, and then in HSE06 (450 eV) from the best of those, at Γ. Spin–orbit coupling and zero-point motion are left out. Charged cells have Kumagai and Oba's correction, and vertical levels that of Gake et al., both in our own code, with the film's dielectric constants from perturbation theory in r²SCAN, at Γ in one to three of its cells.", "known_error": "In our tests, mostly on vacancies, H and main-group guests in oxides and nitrides, a site's thermodynamic level in HSE06 moved by 0.05 eV in VASP at the same structures (root mean square), by 0.2 in a cell four times as large, and by 0.2 with 60% more starts, which moved a mean of six sites by 0.1. Most hardly moved, and a few by 1 eV or more. Those starts moved HSE06's vertical levels by 0.4 eV, and formation energies in both HSE06 and r²SCAN by 0.2, apart from two sites in Si₃N₄. Where we compared them, HSE06's gaps of such cells lay from about 1.5 eV under measured ones (SiO₂ and AlN) to about 1 over (Nb₂O₅), so whether a level near an edge is in a real film's gap isn't settled.", "check_against_measurements": "In HSE06, eleven vertical levels in amorphous oxides were 0.9 eV from measured absorption, photoemission and detrapping energies (root mean square), which misses our bar of 0.6, though an absorption also has the attraction that these leave out. The error in a change was 1.2 eV, against 2.1 for predicting none. HSE06's thermodynamic levels in two silicate glasses failed against redox potentials in melts: under 80% of pairs were in order, and changes were worse than predicting none. A melt compensates each charge and these cells don't, and the errors follow the defect's charge, by about 1 eV for each unit.", "definitions": "A level is the Fermi level at which two relaxed charges are equal in energy, whatever barrier lies between them. A vertical level keeps the atoms of its first charge, and has no attraction between electron and hole. Each method's edges are its own highest filled and lowest empty levels of the same cell with nothing added. They can be tail states, and they and the film's own traps can lie on the miscoordinated atoms that a fast quench leaves. U is the level at which a charge gains an electron less that at which it loses one. It is given only at sites where every carrier is on or beside the defect, so its mean needn't be the difference of the mean levels. A carrier counts as spread if under about half of it lies in a sphere of 15 atoms' volume. So small a cell can't hold a shallow, hydrogen-like state. A state with no unpaired electron is spin-restricted. Each method has its own state of each charge, which is the lowest that it found, except that one with a spread carrier has to be 0.7 eV lower to count, and one with a carrier trapped elsewhere 0.5 eV. Charges that weren't tried can be lower, as the film itself can trap further carriers. A bond is any contact within 0.45 Å of the covalent radii's sum that no third atom bridges at over 80°. Formation energies have the Fermi level at the method's own valence edge, and exchange atoms with H₂ molecules and O₂ molecules. They leave out what the glass itself gained, where undoing the defect shows a gain. An atom's spin or share is that in its Voronoi cell.", "charges_tried": ["+1", "0", "−1"], "site": "4 of 6", "place_angstrom": [9.98, 5.2, 1.3], "bonds_of_the_O_that_was_there_in_r2scan": "Si at 1.60, Hf at 2.02 Å", "the_host_cells_atoms_by_number_of_bonds_in_r2scan": {"Hf": {"5": 4, "6": 9, "7": 5}, "O": {"2": 37, "3": 33, "4": 2}, "Si": {"4": 18}}, "structure_before_relaxing_made_from_the_r2scan_host": {"lattice_angstrom": [[11.671, 0.136, -0.065], [0.136, 11.793, 0.113], [-0.066, 0.114, 11.023]], "positions_angstrom": {"Hf1": [11.41, 11.2, 8.56], "Hf2": [4.65, 9.94, 5.41], "Hf3": [6.62, 8.73, 2.95], "Hf4": [5.67, 0.86, 3.98], "Hf5": [9.27, 8.8, 1.05], "Hf6": [10.23, 3.2, 1.16], "Hf7": [3.83, 8.27, 1.97], "Hf8": [5.29, 6.45, 5.55], "Hf9": [5.61, 5.52, 9.22], "Hf10": [6.31, 8.98, 8.08], "Hf11": [10.28, 2.3, 8.36], "Hf12": [6.39, 11.01, 0.47], "Hf13": [8.24, 10.66, 5.15], "Hf14": [5.71, 2.35, 0.66], "Hf15": [7.97, 11.83, 8.65], "Hf16": [9.15, 7.39, 5.7], "Hf17": [7.79, 4.68, 6.71], "Hf18": [9.25, 2.15, 4.93], "O19": [7.54, 10.64, 6.95], "O20": [0.67, 1.09, 8.43], "O21": [11.48, 3.58, 7.49], "O22": [1.17, 6.86, 9.68], "O23": [1.81, 2.32, 6.34], "O24": [0.93, 4.69, 5.54], "O25": [10.71, 7.82, 8.32], "O26": [3.38, 10.98, 4.02], "O27": [9.76, 3.53, 10.1], "O28": [8.96, 8.13, 10.3], "O29": [9.8, 1.26, 1.34], "O30": [9.29, 5.88, 3.7], "O31": [0.27, 10.84, 6.74], "O32": [4.72, 10.29, 7.57], "O33": [6.14, 0.87, 2.03], "O34": [3.28, 0.73, 7.89], "O35": [2.2, 9.01, 2.75], "O36": [5.1, 0.8, 10.74], "O37": [0.75, 9.47, 9.25], "O38": [7.55, 3.04, 0.27], "O39": [1.28, 7.79, 7.23], "O40": [2.63, 3.85, 2.88], "O41": [7.49, 4.55, 8.91], "O42": [5.82, 8.44, 6.19], "O43": [0.48, 3.04, 1.47], "O44": [7.77, 3.82, 4.8], "O45": [8.24, 8.19, 7.69], "O46": [6.71, 10.28, 9.63], "O47": [8.19, 11.91, 10.83], "O48": [2.85, 3.02, 0.34], "O49": [10.01, 11.86, 4.85], "O50": [3.21, 7.4, 0.32], "O51": [4.95, 3.49, 9.88], "O52": [6.02, 0.78, 8.04], "O53": [11.15, 2.63, 5.03], "O54": [9.58, 10.19, 8.83], "O55": [1.72, 5.28, 0.78], "O56": [2.62, 9.2, 5.48], "O57": [9.0, 2.96, 6.75], "O58": [11.02, 7.04, 5.2], "O59": [4.76, 8.36, 3.94], "O60": [8.16, 2.05, 8.95], "O61": [5.77, 5.23, 7.15], "O62": [3.35, 5.34, 9.81], "O63": [4.64, 2.51, 4.15], "O64": [10.49, 0.72, 9.95], "O65": [5.55, 7.44, 8.97], "O66": [5.17, 9.63, 1.46], "O67": [9.67, 0.57, 7.51], "O68": [6.45, 5.68, 0.0], "O69": [5.45, 6.95, 2.13], "O70": [7.2, 4.95, 2.42], "O71": [1.85, 6.92, 4.72], "O72": [10.32, 10.45, 0.78], "O73": [4.59, 5.15, 4.21], "O74": [0.56, 10.4, 4.23], "O75": [7.75, 9.99, 1.79], "O76": [9.26, 3.27, 3.03], "O77": [0.17, 5.55, 3.18], "O78": [9.28, 5.81, 6.89], "O79": [6.27, 10.54, 4.17], "O80": [7.31, 6.32, 5.37], "O81": [7.77, 7.42, 1.72], "O82": [2.49, 3.04, 8.75], "O83": [10.49, 7.73, 2.14], "O84": [10.0, 9.55, 5.61], "O85": [8.04, 8.71, 4.37], "O86": [7.51, 0.94, 4.7], "O87": [4.97, 3.69, 1.9], "O88": [4.8, 0.22, 5.76], "O89": [3.67, 6.99, 6.59], "Si90": [9.37, 8.56, 8.81], "Si91": [6.72, 6.18, 1.47], "Si92": [3.33, 3.66, 9.94], "Si93": [0.61, 7.98, 8.66], "Si94": [10.43, 6.18, 2.49], "Si95": [9.82, 11.92, 0.34], "Si96": [11.12, 10.73, 5.34], "Si97": [4.7, 0.16, 7.4], "Si98": [4.22, 3.85, 3.33], "Si99": [2.11, 9.98, 4.02], "Si100": [0.49, 3.26, 6.1], "Si101": [2.05, 1.76, 7.84], "Si102": [0.53, 5.99, 4.7], "Si103": [2.3, 6.34, 10.68], "Si104": [8.12, 3.38, 9.85], "Si105": [1.89, 3.8, 1.45], "Si106": [8.33, 4.56, 3.47], "Si107": [2.34, 7.66, 6.06], "H108": [9.98, 5.2, 1.3]}}, "gap_in_hse06_ev": 5.93, "gap_in_r2scan_ev": 4.77, "levels": [{"charges": "+1/0", "above_valence_edge_in_hse06_ev": 5.03, "below_conduction_edge_in_hse06_ev": 0.9, "above_valence_edge_in_r2scan_ev": 4.19, "notes_on_hse06": ["Here a carrier lies mainly on the film's atoms beyond the defect's first neighbours at charge 0, in a trap that the film has anyway or that the defect made."]}, {"charges": "0/−1", "above_valence_edge_in_hse06_ev": 4.8, "below_conduction_edge_in_hse06_ev": 1.14, "above_valence_edge_in_r2scan_ev": 4.02, "notes_on_hse06": ["Here a carrier lies mainly on the film's atoms beyond the defect's first neighbours at charge 0, in a trap that the film has anyway or that the defect made."]}, {"charges": "+1/−1", "above_valence_edge_in_hse06_ev": 4.92, "below_conduction_edge_in_hse06_ev": 1.02, "above_valence_edge_in_r2scan_ev": 4.1}], "states_in_hse06": [{"charge": "+1", "unpaired_electrons": 0, "lowest_of_the_charges_tried_at_fermi_levels": "below 4.92 eV", "formation_energy_in_hse06_ev": 0.79, "formation_energy_in_r2scan_ev": 1.7, "correction_included_in_hse06_ev": 0.09, "bonds_of_the_added_H": "Si at 1.50, Hf at 2.33 Å", "unpaired_electrons_tried_in_either_method": [0], "starts": {"HSE06": 1, "r²SCAN": 8}, "largest_force_ev_per_angstrom": 0.037, "relaxed_positions_of_atoms_that_moved_over_0.15_angstrom": {"Hf3": [6.71, 8.54, 3.16], "Hf4": [5.51, 0.74, 3.97], "Hf6": [10.0, 2.99, 1.26], "Hf8": [5.11, 6.43, 5.39], "Hf12": [6.48, 10.94, 0.58], "Hf13": [8.3, 10.8, 5.14], "Hf16": [9.44, 7.8, 5.95], "Hf17": [7.71, 4.52, 6.8], "Hf18": [9.21, 2.28, 4.77], "O22": [1.15, 6.85, 9.53], "O25": [10.67, 7.89, 8.11], "O26": [3.64, 11.11, 3.98], "O28": [9.2, 8.04, 10.37], "O29": [9.9, 1.08, 1.4], "O31": [0.4, 11.11, 6.72], "O35": [2.3, 9.28, 2.67], "O39": [1.25, 7.93, 7.09], "O40": [2.47, 3.8, 2.8], "O43": [0.25, 3.17, 1.43], "O44": [7.57, 4.05, 4.8], "O45": [8.27, 8.26, 7.84], "O48": [2.62, 3.04, 0.27], "O49": [10.05, 12.06, 4.81], "O50": [3.07, 7.47, 0.29], "O56": [2.62, 9.37, 5.37], "O61": [5.79, 5.32, 7.01], "O63": [4.45, 2.37, 4.1], "O69": [5.33, 6.89, 2.0], "O70": [7.2, 4.94, 2.24], "O71": [1.78, 7.02, 4.6], "O73": [4.39, 5.01, 4.22], "O74": [0.74, 10.78, 4.18], "O75": [7.83, 9.9, 1.96], "O78": [8.71, 6.05, 6.51], "O79": [6.34, 10.42, 4.26], "O80": [6.84, 6.54, 4.25], "O84": [10.23, 9.79, 5.6], "O85": [8.26, 8.75, 4.54], "O87": [4.86, 3.55, 1.9], "O89": [3.62, 7.2, 6.43], "Si95": [9.91, 11.8, 0.34], "Si96": [11.28, 11.04, 5.29], "Si98": [4.04, 3.72, 3.29], "Si99": [2.26, 10.26, 3.94], "Si105": [1.7, 3.83, 1.39], "Si106": [7.73, 5.26, 3.72], "Si107": [2.28, 7.84, 5.9]}}, {"charge": "0", "unpaired_electrons": 1, "carriers": "some trapped elsewhere in the film", "formation_energy_in_hse06_ev": 5.82, "formation_energy_in_r2scan_ev": 5.89, "bonds_of_the_added_H": "Si at 1.50, Hf at 2.37 Å", "atoms_with_most_spin": [{"atom": "Hf11", "spin": 0.32, "from_the_added_atom_angstrom": 5.0, "bonds": "O at 1.96, O at 2.06, O at 2.12, O at 2.20, O at 2.29, O at 2.43, O at 2.59 Å"}, {"atom": "Hf17", "spin": 0.27, "from_the_added_atom_angstrom": 5.9, "bonds": "O at 1.87, O at 2.01, O at 2.14, O at 2.15, O at 2.17 Å"}], "other_minima": [{"uncorrected_energy_over_this_in_hse06_ev": 0.63, "unpaired_electrons": 1}, {"uncorrected_energy_over_this_in_hse06_ev": 0.74, "unpaired_electrons": 1, "carriers": "on or beside the defect"}], "unpaired_electrons_tried_in_either_method": [1], "starts": {"HSE06": 4, "r²SCAN": 18}, "largest_force_ev_per_angstrom": 0.013, "relaxed_positions_of_atoms_that_moved_over_0.15_angstrom": {"Hf1": [11.45, 11.37, 8.57], "Hf2": [4.75, 9.83, 5.48], "Hf3": [6.71, 8.52, 3.19], "Hf4": [5.52, 0.73, 3.96], "Hf6": [10.08, 2.96, 1.26], "Hf11": [10.14, 2.45, 8.31], "Hf16": [9.47, 7.75, 5.95], "Hf17": [7.87, 4.43, 6.95], "Hf18": [9.21, 2.25, 4.65], "O20": [0.78, 1.15, 8.58], "O25": [10.7, 7.92, 8.11], "O26": [3.62, 11.09, 4.0], "O27": [9.68, 3.58, 10.25], "O28": [9.2, 8.03, 10.36], "O29": [9.88, 1.06, 1.48], "O31": [0.38, 11.17, 6.74], "O35": [2.28, 9.24, 2.71], "O41": [7.35, 4.55, 9.03], "O42": [5.95, 8.35, 6.21], "O43": [0.32, 3.13, 1.47], "O44": [7.64, 4.05, 4.85], "O45": [8.29, 8.26, 7.83], "O48": [2.66, 3.05, 0.26], "O49": [10.05, 12.02, 4.8], "O57": [8.97, 2.79, 6.57], "O58": [11.09, 6.94, 5.32], "O63": [4.46, 2.35, 4.1], "O73": [4.45, 4.99, 4.26], "O74": [0.74, 10.73, 4.23], "O75": [7.8, 9.88, 1.96], "O78": [8.79, 6.01, 6.55], "O79": [6.35, 10.41, 4.26], "O80": [6.88, 6.55, 4.29], "O82": [2.57, 3.1, 8.63], "O84": [10.23, 9.77, 5.65], "O85": [8.28, 8.74, 4.55], "O87": [4.9, 3.56, 1.91], "O88": [4.89, 0.12, 5.83], "O89": [3.65, 7.11, 6.45], "Si96": [11.27, 11.02, 5.33], "Si98": [4.09, 3.72, 3.31], "Si99": [2.26, 10.21, 3.98], "Si105": [1.75, 3.84, 1.4], "Si106": [7.77, 5.25, 3.78], "Si107": [2.32, 7.79, 5.93], "H108": [10.08, 5.33, 1.35]}}, {"charge": "−1", "unpaired_electrons": 0, "carriers": "on or beside the defect", "lowest_of_the_charges_tried_at_fermi_levels": "above 4.92 eV", "formation_energy_in_hse06_ev": 10.62, "formation_energy_in_r2scan_ev": 9.9, "correction_included_in_hse06_ev": 0.12, "bonds_of_the_added_H": "Si at 1.52, Hf at 2.27 Å", "shortest_new_or_shortened_unbridged_contacts_between_the_films_cations": ["Si94–Si102 at 2.31 Å"], "other_minima": [{"uncorrected_energy_over_this_in_hse06_ev": 1.0, "unpaired_electrons": 2, "carriers": "some trapped elsewhere in the film"}], "unpaired_electrons_tried_in_either_method": [0, 2], "starts": {"HSE06": 2, "r²SCAN": 24}, "largest_force_ev_per_angstrom": 0.034, "relaxed_positions_of_atoms_that_moved_over_0.15_angstrom": {"Hf2": [4.58, 9.75, 5.46], "Hf3": [6.64, 8.59, 3.05], "Hf4": [5.42, 0.72, 3.95], "Hf6": [10.13, 3.04, 1.33], "Hf8": [5.14, 6.48, 5.4], "Hf14": [5.4, 2.21, 0.68], "Hf16": [9.27, 7.58, 5.62], "Hf17": [7.68, 4.49, 6.84], "Hf18": [9.15, 2.22, 4.82], "O21": [11.35, 3.67, 7.56], "O23": [1.8, 2.52, 6.47], "O24": [0.64, 4.62, 5.38], "O27": [9.58, 3.56, 10.3], "O29": [9.95, 1.13, 1.34], "O30": [9.3, 6.16, 4.05], "O31": [0.28, 10.97, 6.63], "O33": [5.85, 0.64, 2.0], "O36": [5.45, 0.71, 10.52], "O38": [7.3, 2.9, 0.32], "O39": [1.43, 7.76, 7.35], "O40": [2.59, 3.94, 2.73], "O41": [7.34, 4.37, 8.92], "O42": [6.05, 8.44, 6.08], "O43": [0.4, 3.2, 1.34], "O44": [7.67, 4.09, 4.81], "O45": [8.37, 8.27, 7.68], "O47": [8.31, 11.79, 10.86], "O48": [3.33, 2.17, 0.43], "O49": [9.93, 11.98, 4.76], "O50": [3.15, 7.12, 0.46], "O51": [4.73, 3.71, 10.02], "O53": [11.08, 2.45, 5.25], "O55": [2.38, 4.56, 0.03], "O56": [2.38, 9.34, 5.36], "O58": [11.16, 7.2, 5.56], "O61": [5.79, 5.36, 6.99], "O62": [3.54, 5.89, 9.21], "O63": [4.37, 2.37, 4.08], "O65": [5.76, 7.49, 8.93], "O70": [7.51, 5.04, 2.29], "O72": [10.44, 10.36, 0.8], "O73": [4.38, 5.03, 4.33], "O74": [0.58, 10.68, 4.07], "O76": [9.44, 3.15, 3.11], "O77": [0.94, 5.74, 1.7], "O78": [8.77, 5.97, 6.69], "O80": [6.85, 6.56, 4.32], "O82": [2.35, 3.0, 8.98], "O83": [10.7, 7.69, 2.06], "O84": [10.07, 9.69, 5.48], "O85": [8.18, 8.8, 4.32], "O86": [7.35, 0.96, 4.58], "O87": [5.09, 3.71, 2.03], "O88": [4.66, 0.07, 5.76], "O89": [3.78, 7.61, 6.38], "Si92": [3.18, 3.35, 10.28], "Si94": [11.24, 6.25, 2.51], "Si95": [9.94, 11.8, 0.32], "Si96": [11.14, 10.91, 5.21], "Si99": [2.1, 10.13, 3.88], "Si100": [0.36, 3.26, 6.18], "Si102": [0.38, 6.07, 4.74], "Si103": [2.53, 6.28, 10.35], "Si104": [7.97, 3.29, 9.97], "Si105": [1.58, 4.27, 1.55], "Si106": [7.91, 5.38, 3.82], "Si107": [2.25, 7.82, 6.01], "H108": [10.29, 5.22, 1.94]}}]}